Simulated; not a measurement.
{"formula": "NaDySe2", "space_group": "R-3m", "property": "large polarons", "method": {"name": "r²SCAN+rVV10, by Fröhlich's model and Feynman's solution of it, from the band masses, the Born charges and the vibrations at Γ, with the response to a field in r²SCAN", "program": "our DFT code", "known_error": "In our tests on six simple semiconductors and halides, the electrons' coupling lay within 20% of the value that follows from measurements in five (listed by Devreese, arXiv:cond-mat/0004497) and was half of it in CuCl (whose measured phonon we took from memory), and holes, edges of d or f bands and compounds of Pb, Bi or Po weren't tested; none of those tests used our PAW files with 4f in the core."}, "notes": ["Spin–orbit coupling is left out. Where an edge is made of the levels of Se, other than s levels, it can change that carrier's mass severalfold, and the other values change with the mass.", "With 4f held in the core, the band edges are those of the other electrons, and the real crystal may have a 4f level between them.", "Masses are in electron masses, at the polar phonons' energy from each band edge, and α is the Fröhlich coupling. The model leaves out short-range forces, which can trap a carrier whatever its α.", "Here k is in the reciprocal vectors of the cell that is given.", "The remaining notes are on the crystal's structure and ground state.", "Dy is calculated as trivalent, with its 4f electrons held in the core, so their moment and levels are left out. Its PAW file is pslibrary's, regenerated with an added f projector that was set by agreement with VASP.", "The gap in r²SCAN+rVV10 is usually too narrow, but the 4f levels that are left out, above all Pr's and Tb's, can really lie inside a wide gap, and make the real one narrower still."], "structure": {"cell": {"a": 4.103, "c": 20.584}, "sites": [["Na", "3a", 0, 0, 0], ["Dy", "3b", 0, 0, 0.5], ["Se", "6c", 0, 0, 0.2442]], "relaxed_in": "r²SCAN+rVV10", "starting_structure": "a calculated one from the Materials Project"}, "values": {"electron_frohlich_coupling": 1.73, "electron_polaron_binding_meV": 47, "electron_polaron_mass_m_e": 0.69, "hole_frohlich_coupling": 1.93, "hole_polaron_binding_meV": 53, "hole_polaron_mass_m_e": 1.1, "mean_longitudinal_polar_phonon_meV": 27}, "ground_state": {"method": "r²SCAN+rVV10", "program": "our DFT code", "energy_above_hull_meV_per_atom": 0, "magnetic_order_without_4f_moments": "none"}, "notes_on_the_results": {"notes": ["ε∞ is 5.49 and ε₀ is 13.0, and 1/ε∞ − 1/ε₀, as a mean over directions, is 0.104. The longitudinal polar modes that screen most lie at about 28 meV.", "Electrons, at the zone-boundary point k = (0, 0.5, 1): the conductivity mass is 0.47, and α uses ⟨√m⟩² = 0.54. Summed over the polar modes, α is 1.73, and with a mean phonon of 27 meV the length √(ħ/2mω) is 16.3 Å. The polaron is bound by 47.4 meV, and its mass is 0.69. With the band's anisotropy, the coupling is taken to add to the polaron's mass as α = 2.02 would in a round band. By direction and band, the masses run from about 0.28 to 1.8 or more, so one mass stands for them only roughly.", "Holes, at Γ: the conductivity mass is 0.68, and α uses ⟨√m⟩² = 0.67, over 2 bands. Summed over the polar modes, α is 1.93, and with a mean phonon of 27 meV the length √(ħ/2mω) is 14.6 Å. The polaron is bound by 53.0 meV, and its mass is 1.1. With the band's anisotropy, the coupling is taken to add to the polaron's mass as α = 2.27 would in a round band. The bands' mixing, which is left out, would make the polaron heavier. By direction and band, the masses run from about 0.19 to 2.8 or more, so one mass stands for them only roughly."]}, "run_times": {"this_property": ["Our DFT code, r²SCAN+rVV10 finite-difference Γ-point phonons with their ground state (4 atoms, 108 k-points): 12 min on 4 vCPUs (Intel Xeon).", "Our DFT code, r²SCAN DFPT permittivity and Born charges with their ground state (4 atoms, 108 k-points, 864-point k-mesh for the field's response in a reduced basis, 1,176-point k-mesh for the sum of the electric susceptibility): 3.4 min on 4 vCPUs (AMD EPYC).", "Our DFT code, r²SCAN+rVV10 single point with band energies, 2 runs (4 atoms, 108 k-points): 9 s (bands at 56 k-points) and 10 s (bands at 98 k-points) on 4 vCPUs (Intel Xeon).", "Together these used 61 vCPU-minutes."]}}